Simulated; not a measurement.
{"formula": "Zr7O8N4", "space_group": "P-1", "property": "quasiparticle band gap", "method": {"name": "G₀W₀ from r²SCAN, without phonons or spin–orbit coupling, but for the values that name the coupling", "program": "dft", "known_error": "In our tests on 47 oxides of early transition metals, G₀W₀ from r²SCAN was nearly always too wide: by 0.3 eV on average against ten band gaps, and by 1.2 against 37 edges of absorption. With Ti, V or Cr that is probably partly because our basis is incomplete."}, "notes": ["For the gap with spin–orbit coupling, each band edge is moved as the coupling moves it in r²SCAN.", "Excitons absorb light below this gap: by some tens of meV in a covalent semiconductor, by up to several tenths of an eV in an oxide, and by 1 to 4 eV where molecular ions or separate groups, such as NO₂⁻ or VO₄³⁻, hold them.", "The DFT code gives the quasiparticle levels, and our own scripts extrapolate them in plane waves and k-points and interpolate them onto a denser mesh of k-points.", "Coordinates of k are in the reciprocal axes of the conventional cell."], "structure": {"cell": {"a": 6.165, "b": 6.221, "c": 6.424, "alpha": 100.48, "beta": 99.8, "gamma": 99.23}, "sites": [["Zr", "1a", 0, 0, 0], ["Zr", "2i", 0.1584, 0.6137, 0.3225], ["Zr", "2i", 0.2797, 0.1271, 0.6182], ["Zr", "2i", 0.3961, 0.6773, 0.8664], ["O", "2i", 0.0558, 0.6726, 0.8906], ["O", "2i", 0.1836, 0.4284, 0.5704], ["O", "2i", 0.3231, 0.0812, 0.951], ["O", "2i", 0.4223, 0.8306, 0.5929], ["N", "2i", 0.0695, 0.9244, 0.317], ["N", "2i", 0.4334, 0.5929, 0.1814]], "relaxed_in": "r²SCAN", "starting_structure": "a calculated one from the Materials Project"}, "values": {"band_gap_eV": 4.09, "gap_type": "indirect", "valence_top_at": "zone-boundary point k = (0, 0.5, 0)", "conduction_bottom_at": "near k = (0.41, 0.34, −0.55)", "least_direct_gap_eV": 4.38, "least_direct_gap_at": "near k = (−0.17, 0.23, 0.03)", "numerical_error_eV": 0.06, "quasiparticle_weight_at_valence_top": 0.77, "quasiparticle_weight_at_conduction_bottom": 0.8, "gap_between_the_same_states_in_r²SCAN_eV": 3.08, "gap_between_the_same_states_with_bare_exchange_eV": 11.7, "band_gap_with_spin_orbit_eV": 4.09, "least_direct_gap_with_spin_orbit_eV": 4.38}, "ground_state": {"method": "r²SCAN", "program": "dft", "energy_above_hull_meV_per_atom": 18, "band_gap_eV": 3.08, "magnetic_order": "none"}, "notes_on_the_results": {"notes": ["On 32 k-points, with the screening and the empty bands cut off at 100 eV, G₀W₀'s gap is an unconverged 3.84 eV. Extrapolating the mesh, from 8 and 32 points, changes that by 0.00 eV. Extrapolating the basis, by runs with harder PAW files and cutoffs of up to 260 eV on a coarser mesh, and by a remainder that is fitted to higher cutoffs in small cells, changes it by +0.26 eV. An edge lies between the mesh's points, where the correction is interpolated. The numerical error is about ±0.06 eV, mostly from the basis.", "Spin–orbit coupling changes r²SCAN's gap by under 0.02 eV."]}, "run_times": {"this_property": ["G₀W₀@r²SCAN quasiparticle energies with their ground state, 4 runs (19 atoms): from 12 s (2 k-points, 607 bands, 100 eV screening cutoff) to 39 s (2 k-points, 1,202 bands, 165 eV screening cutoff) on 4 vCPUs (AMD EPYC), summing to 1.8 min.", "G₀W₀@r²SCAN quasiparticle energies with their ground state, 2 runs (19 atoms): 33 s (2 k-points, 2,303 bands, 260 eV screening cutoff) and 69 s (32 k-points, 607 bands, 100 eV screening cutoff) on 16 vCPUs (AMD EPYC).", "r²SCAN single point with band energies, 2 runs (19 atoms, 48 k-points): 9 s (bands at 1 k-point) and 12 s (bands at 12 k-points) on 4 vCPUs (AMD EPYC).", "r²SCAN+SOC single point with band energies (19 atoms, 48 k-points, with a search for the band edges over many further k-points): 22 s on 16 vCPUs (AMD EPYC).", "Together these used 42 vCPU-minutes."]}}